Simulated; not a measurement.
{"formula": "Ce2Zn5Pb", "space_group": "Cmcm", "property": "Bader charges", "method": {"name": "r²SCAN, with Bader's analysis of the density", "program": "our DFT code", "known_error": "In our tests on over 100 crystals, our DFT code's and VASP's mean charges of an element differed by 0.01 e in the median, and by about 0.3 e at most, in perchlorates, where our DFT code's match a calculation with all the electrons."}, "notes": ["Sites are numbered by element in the order of the structure's list, and are given only where an element's atoms differ by 0.05 e or more.", "A Bader charge is not an oxidation state: in a salt it's usually smaller, and in an alloy it also counts how the atoms share the space.", "Our own script averages the atoms' charges, and gives any maximum of the density on a bond between two like atoms of a non-metal or metalloid to those atoms.", "Electrons between the atoms, as in an electride, count as an atom's unless the density has a maximum there.", "The values leave out spin–orbit coupling.", "The remaining notes are on the crystal's structure and ground state.", "r²SCAN leaves the 4f electron of trivalent Ce at the Fermi level, which can make an insulator a metal. A partly filled 4f shell has several states in r²SCAN, and a calculation can end in one that is up to 0.1 eV per atom above the lowest.", "r²SCAN can give a metal moments that are too large, or that the real one lacks, and can choose the wrong order."], "caution": "The crystal's structure or ground state is in some doubt; see the notes after the results.", "structure": {"cell": {"a": 4.502, "b": 16.647, "c": 9.09}, "sites": [["Ce", "4a", 0, 0, 0], ["Ce", "4c", 0, 0.2062, 0.25], ["Zn", "4c", 0, 0.3921, 0.25], ["Zn", "8f", 0, 0.1857, 0.6102], ["Zn", "8f", 0, 0.3397, 0.5129], ["Pb", "4c", 0, 0.5556, 0.25]], "relaxed_in": "r²SCAN", "starting_structure": "a measured one from the Crystallography Open Database"}, "values": {"mean_charges_e": {"Ce": 1.42, "Zn": -0.33, "Pb": -1.18}, "charges_of_unlike_sites_e": {"Ce1": 1.45, "Ce2": 1.39, "Zn1": -0.14, "Zn2": -0.43, "Zn3": -0.33}, "mean_basin_volumes_Å3": {"Ce": 22.7, "Zn": 18.3, "Pb": 33.6}}, "ground_state": {"method": "r²SCAN", "program": "our DFT code", "energy_above_hull_meV_per_atom": 0, "magnetic_order": "ferromagnetic", "kind_of_order_is_decided_in_this_method": false}, "notes_on_the_results": {"notes": ["The remaining notes are on the crystal's structure and ground state.", "The magnetic order is undecided, since the lowest states are too close to rank with confidence."]}, "run_times": {"this_property": ["Our DFT code, r²SCAN single point with Bader charges (16 atoms, 270 k-points, spin-polarised): 10 min on 16 vCPUs (AMD EPYC)."]}}